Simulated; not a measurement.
{"subject": "Segregation of Nb to the coincidence interface of Cu(111) with N-terminated TiN(111)", "series": ["Guests at the coincidence interface of Cu(111) with N-terminated TiN(111), in which the guest changes", "Nb at the interfaces of Cu (fcc), in which the other material or the faces that meet changes"], "method": "Plane-wave PAW r²SCAN, at a cutoff of 510 eV, with no spin–orbit coupling, zero-point energy or entropy. The periodic cell has 147 sites and one guest for every 0.66 nm² of the interface, 8.8 Å from its images. Its size is fixed, and its second interface, whose atoms are held, is 14.0 Å away across the Cu. The learned potential PET-MAD proposed forms at the interface from 19 starts. r²SCAN relaxed 3 of those forms, mostly the likeliest to be lowest. The perfect crystal, in a cell of 108 sites, was searched likewise. The starts had the guest both on sites and in holes, and an atom that it replaces goes to the perfect crystal. A guest beside a vacancy wasn't tried, and a large one may lie lower there. Nor was it tried on the sites of the TiN or inside that, where it may lie lower. Relaxations ran to 0.015 eV/Å, looser than the program's default, on 6 k-points with a Gaussian smearing of 0.25 eV. Each energy is a single point on 36 k-points, at a smearing of 0.15 eV, with a search for lower electronic states, extrapolated to no smearing. In those the program solves a few k-points and interpolates to the rest, which isn't its default, and the search's trials take a coarser mesh. The other cells' meshes are about as dense. The other methods are such single points on r²SCAN's lowest structures, scaled to their own volume of Cu: PBEsol (480 eV, lengths × 0.9964) and RPBE (480 eV, lengths × 1.0269). Neighbours are an element's atoms up to 1.25 times as far as its nearest. A segregation energy is a form's energy less that of the guest's lowest form in the perfect crystal, so a negative one means that the interface binds it. Whether the guest would dissolve or precipitate isn't tested.", "known_errors": "In our tests on 6 cases at interfaces, twice the area moved the lowest segregation energy by 0.04 eV on average (8% of the mean size, and at most 0.11 eV), and the change in the work of separation by 0.07 eV on average (8% of the mean size, and at most 0.18 eV). Harder searches on other potentials found a form over 0.05 eV lower, in the bulk or at the interface, in none of 20 random cases, and on the faces in 4 of 20. None of those tests had a compound wire or SiO2. ", "lab_check": "Too few measurements could be compared to pass or fail our segregation energies at interfaces. Against the only one, a loosely measured enthalpy at Al's interface with Al₂O₃, r²SCAN bound the guest too weakly, by 57% of the measured size.", "clean_interface": {"method": "r²SCAN", "surface_cells_of_wire_and_partner": [4, 3], "angle_between_their_shortest_lattice_vectors_deg": 30.0, "wire_strain_percent": 0, "partner_principal_strains_percent": [-2.4, -2.4], "wire_thickness_A": 14.0, "partner_thickness_A": 8.9, "wire_atoms_in_a_full_layer": 12, "wire_atoms_added_at_the_interface": 0, "wires_outer_layers": [{"atoms": 12, "spacing_from_the_partners_first_layer_A": 1.69}], "pairs_across_the_interface": {"Cu-N": {"shortest_A": 1.9, "within_2.44_A": {"pairs_per_nm2": 31.6, "mean_A": 2.13}}, "Cu-Ti": {"shortest_A": 2.81, "within_3.5_A": {"pairs_per_nm2": 27.1, "mean_A": 3.06}}}, "work_of_separation_J_m2": 2.07, "work_of_parting_one_layer_within_the_wire_J_m2": 3.47, "found_by": "learned potentials' searches over translations and the number of the wire's atoms, with the lowest forms relaxed in r²SCAN. The orientation and termination were chosen, and the interface was kept sharp."}, "doubts": ["Some of these results are doubtful; see the notes after them."], "in_the_perfect_crystal": [{"form": "in place of Cu", "r²SCAN": {"site_without_the_guest": {"neighbours": "12 Cu at a mean 2.53 Å", "Voronoi_volume_A3": 11.4}, "guest_to_neighbours_A": {"Cu": [2.59, 2.59, 2.59, 2.59, 2.6, 2.6, 2.6, 2.6, 2.6, 2.6, 2.6, 2.6]}, "guest_Voronoi_volume_A3": 12.4, "largest_move_of_the_host_A": 0.07, "guest_Bader_charge_e": 1.1, "guest_Hirshfeld_moment_muB": 0.0}, "PBEsol": {"guest_Hirshfeld_moment_muB": 0.0}, "RPBE": {"guest_Hirshfeld_moment_muB": 0.0}}], "at_the_interface": [{"form": "in place of Cu, 0.4 Å from the plane", "such_places_per_nm2": 13.55, "r²SCAN": {"site_without_the_guest": {"neighbours": "2 N at a mean 2.17 Å, 9 Cu at a mean 2.53 Å and 3 Ti at a mean 3.28 Å", "Voronoi_volume_A3": 10.9}, "guest_off_that_site_A": 0.78, "guest_to_neighbours_A": {"N": [2.01, 2.02, 2.12], "Cu": [2.57, 2.65, 2.65, 2.67, 2.7, 2.79, 2.84, 2.9, 2.98]}, "guest_Voronoi_volume_A3": 11.1, "largest_move_of_the_host_A": 0.66, "guest_Bader_charge_e": 1.78, "guest_Hirshfeld_moment_muB": 0.0, "segregation_energy_eV": -2.35}, "PBEsol": {"guest_Hirshfeld_moment_muB": 0.0}, "RPBE": {"guest_Hirshfeld_moment_muB": 0.0}}, {"form": "in place of Cu, 2.9 Å from the plane (the roomiest site)", "such_places_per_nm2": 4.52, "r²SCAN": {"site_without_the_guest": {"neighbours": "12 Cu at a mean 2.53 Å", "Voronoi_volume_A3": 11.5}, "guest_to_neighbours_A": {"Cu": [2.58, 2.58, 2.58, 2.59, 2.59, 2.59, 2.6, 2.6, 2.6, 2.62, 2.63, 2.63]}, "guest_Voronoi_volume_A3": 12.4, "largest_move_of_the_host_A": 0.08, "guest_Bader_charge_e": 1.13, "guest_Hirshfeld_moment_muB": 0.0, "segregation_energy_eV": -0.01}}], "lowest_form": {"segregation_energy_eV": {"r²SCAN": -2.35, "PBEsol": -2.57, "RPBE": -2.53}, "agreement": "The methods agree on the sign. In r²SCAN, PBEsol and RPBE the interface binds the guest. They span 0.22 eV, or 9% of the largest."}, "cohesion": {"method": "The cell is parted between its two materials by 13 Å of vacuum, with a dipole correction, and relaxed. The change in the work of separation is the guest's energy on the faces less that in its lowest form at the interface (Rice and Wang's measure), so a positive one strengthens it and a negative one embrittles it. This is ideal brittle parting, with no plasticity, and it matters only as far as the guest gathers there. r²SCAN relaxed 4 of the potential's forms on the faces. The two materials stay joined at the cell's second interface.", "lab_check": "This sort missed its lab check, of the sign of a guest's effect on adhesion. With the guest in the lowest form that counted on either face, r²SCAN (in some cases r²SCAN+rVV10) had the right sign in 12 of 13 cases where it lowers a measured adhesion, and in 6 of 11 where it raises one (3 of 11 before we found values on oxides' faces unsound, and stopped counting them). With the guest kept on the wire's face those were 9 of 13 and 9 of 11. Most of the measurements are loose, and a bare face can be far more reactive than a real one.", "with_the_guest_on_the_face_of_the_wire": {"form": "in place of Cu, 1.9 Å beneath the outermost plane of the face of Cu", "r²SCAN": {"site_without_the_guest": {"neighbours": "12 Cu at a mean 2.52 Å", "Voronoi_volume_A3": 11.3}, "guest_to_neighbours_A": {"Cu": [2.56, 2.56, 2.56, 2.59, 2.59, 2.59, 2.59, 2.59, 2.59, 2.68, 2.68, 2.68]}, "guest_Voronoi_volume_A3": 12.4, "largest_move_of_the_host_A": 0.21, "guest_Bader_charge_e": 1.13, "guest_Hirshfeld_moment_muB": 0.0, "change_in_work_function_eV": -0.03, "segregation_energy_eV": -0.03}, "PBEsol": {"guest_Hirshfeld_moment_muB": 0.0}, "RPBE": {"guest_Hirshfeld_moment_muB": 0.0}, "change_in_work_of_separation_eV_per_guest": {"r²SCAN": 2.32, "PBEsol": 2.55, "RPBE": 2.5}}, "with_the_guest_on_the_face_of_the_other_material": {"form": "added, 1.1 Å beyond the outermost plane of the face of TiN", "r²SCAN": {"guest_to_neighbours_A": {"N": [1.88, 1.88, 1.88]}, "largest_move_of_the_host_A": 0.28, "guest_Bader_charge_e": 1.97, "guest_Hirshfeld_moment_muB": 0.39, "change_in_work_function_eV": -3.13, "segregation_energy_eV": -3.62}, "PBEsol": {"guest_Hirshfeld_moment_muB": 0.0}, "RPBE": {"guest_Hirshfeld_moment_muB": 0.29}}}, "structure": {"about": "The lowest form at the interface, relaxed in r²SCAN, in Å, from the guest outwards. The interface is normal to z.", "cell": [[7.585, 4.379, 0.0], [-7.585, 4.379, 0.0], [0.0, 0.0, 22.909]], "atoms": "Nb 0.00 0.00 0.00; N 0.71 -1.43 1.22; N 0.71 1.45 1.21; N -1.76 0.01 1.19; Cu -2.49 -0.01 -0.64; Cu 1.36 -2.21 -0.54; Cu 1.37 2.20 -0.55; Cu -1.24 2.30 -0.58; Cu -1.26 -2.32 -0.59; Cu 2.73 -0.01 -0.57; Cu -1.06 0.75 -2.52; Ti 1.58 0.02 2.42; Cu 0.16 -1.45 -2.51; Ti -1.01 -1.48 2.35; Ti -1.01 1.51 2.35; Cu 1.45 0.71 -2.51; N 3.20 0.01 1.30; N -0.17 0.02 3.61; N -1.84 -2.89 1.23; N -1.83 2.92 1.23; Cu -2.34 -1.46 -2.59; Cu 0.19 2.91 -2.57; Cu 2.70 -1.45 -2.58; Ti 1.53 -2.90 2.32; Ti 1.52 2.92 2.31; Ti -3.49 0.01 2.26; Cu -3.72 -2.18 -0.51; Cu -3.74 2.15 -0.54; Cu -3.62 0.74 -2.59; N 2.37 -1.46 3.62; Cu -2.38 2.94 -2.56; N 2.37 1.49 3.62; Cu -1.06 -3.68 -2.57; N -0.16 -2.91 3.61; N -0.16 2.94 3.60; N -2.70 -1.44 3.59; N -2.70 1.48 3.59; Cu -0.98 -0.72 -4.60; N -4.37 -1.45 1.23; N -4.37 1.47 1.22; Cu 4.03 0.75 -2.52; Cu 0.28 1.46 -4.60; Ti 4.06 -1.45 2.24; Ti 4.06 1.48 2.26; Cu 1.53 -0.72 -4.61; Cu -4.94 -0.01 -0.28; Ti 0.66 -1.44 4.85; Ti 0.66 1.47 4.85; Ti -1.84 0.02 4.84; Cu 5.17 -0.02 -0.32; Cu -2.25 1.47 -4.61; Cu 0.29 -2.91 -4.60; Cu 2.81 1.47 -4.58; Cu -4.86 -1.44 -2.52; Ti 3.19 0.02 4.83; Cu -3.52 -0.72 -4.62; Cu -2.24 -2.92 -4.62; Ti -1.85 -2.90 4.82; Ti -1.85 2.93 4.82; Cu -0.99 3.65 -4.62; N 4.89 0.01 3.60; Cu 4.06 -0.71 -4.61; N 1.50 0.02 6.06; N -1.03 -1.45 6.06; N -5.21 0.01 3.58; N -1.03 1.48 6.06; Cu -6.10 0.72 -2.53; Ti -4.38 -1.45 4.81; Cu 0.37 0.01 -6.66; Ti -4.38 1.48 4.81; Cu -4.79 1.47 -4.62; N 1.50 -2.91 6.05; N 1.50 2.94 6.05; Ti 6.59 0.02 2.23; Cu -2.16 0.01 -6.66; N -6.89 0.02 1.29; N -3.56 0.02 6.05; Cu -0.89 -2.18 -6.65; Cu -0.89 2.19 -6.66; Cu 1.63 2.20 -6.65; Cu 1.63 -2.18 -6.66; Cu 2.89 0.01 -6.66; Ti -0.20 0.02 7.37; N 4.03 -1.44 6.06; N 4.03 1.48 6.06; Cu -7.41 -0.01 -0.57; Cu -6.04 -0.72 -4.60; Cu -3.43 -2.18 -6.66; Cu -3.43 2.20 -6.67; Ti 2.32 -1.45 7.37; Ti 2.32 1.48 7.37; Ti -0.21 -2.90 7.37; Ti -0.21 2.93 7.37; Ti -2.74 -1.45 7.37; Ti -2.74 1.48 7.37; Cu -4.69 0.01 -6.66; Ti -6.93 0.02 4.82; N -1.89 0.02 8.32; Cu 5.42 0.01 -6.66; N 0.64 1.48 8.45; N 0.64 -1.44 8.46; Cu -0.81 0.74 -8.71; Ti 4.86 0.02 7.37; Cu 0.46 -1.45 -8.70; N 3.17 0.02 8.32; Cu 1.71 0.75 -8.72; N 6.56 0.02 6.05; Ti -5.26 0.02 7.37; Cu -2.08 -1.45 -8.71; N -1.89 -2.90 8.45; N -1.89 2.94 8.46; Cu 0.45 2.93 -8.71; Cu 2.98 -1.45 -8.72; Cu -3.34 0.74 -8.72; Cu -2.07 2.93 -8.70; Cu -0.81 -3.63 -8.72; N -4.42 1.48 8.45; N -4.42 -1.44 8.46; Cu 4.25 0.74 -8.71; Cu -7.22 0.01 -6.66; Cu -4.60 -1.45 -8.70; Cu 0.61 0.02 10.06; Cu -0.62 -2.19 10.06; Cu -0.61 2.23 10.06; Cu -1.89 0.02 10.21; Cu 1.91 -2.15 10.06; Cu 1.91 2.19 10.06; Cu -5.86 0.75 -8.71; Cu 3.17 0.02 10.21; Cu -3.14 -2.15 10.06; Cu -3.15 2.19 10.06; Cu -0.71 -0.73 -10.75; N -6.95 0.02 8.32; Cu 0.55 1.47 -10.80; Cu 1.80 -0.71 -10.77; Cu -4.44 0.02 10.06; Cu -1.98 1.49 -10.76; Cu 0.55 -2.89 -10.76; Cu -3.26 -0.72 -10.77; Cu 3.08 1.49 -10.76; Cu -1.98 -2.91 -10.80; Cu -0.73 3.67 -10.76; Cu 5.67 0.02 10.06; Cu 4.35 -0.73 -10.75; Cu -4.51 1.47 -10.80; Cu -5.77 -0.73 -10.75; Cu -6.95 0.02 10.21"}, "notes_on_the_results": {"doubts": ["A form that counts at the interface moves three or more of the host's atoms by over 0.6 Å in this narrow cell, so its energy may depend on the coverage. ", "In its lowest form at the interface the two sides have sheared by 0.5 Å, which one atom couldn't do to a wide interface, so its energy depends on the cell's coverage."]}, "run_times": ["relaxations with the learned potential PET-MAD, which propose the guest's sites, 3 runs (108 to 147 atoms): 145 to 312 s each on 16 vCPUs (AMD EPYC).", "r²SCAN relaxation, 6 runs (108 to 147 atoms): 95 to 1,540 s each on 8 vCPUs (AMD EPYC, Intel Xeon).", "r²SCAN relaxation, in which at least one calculation stopped for want of memory: 355 s on 8 vCPUs (AMD EPYC).", "r²SCAN relaxation, 4 runs (109 to 147 atoms): 261 to 1,962 s each on 16 vCPUs (AMD EPYC, Intel Xeon).", "r²SCAN single point, with a search for lower electronic states, in the DFT code (108 atoms): 36 s on one H200.", "r²SCAN single point, with a search for lower electronic states, in the DFT code, 6 runs (108 to 148 atoms): 30 to 98 s each on one H100.", "PBEsol stresses of the perfect crystal, for its lattice, in the DFT code (1 atoms): 4 s on 16 vCPUs (AMD EPYC).", "PBEsol single point, with a search for lower electronic states, in the DFT code, 2 runs (108 to 147 atoms): 791 to 1,227 s each on 16 vCPUs (Intel Xeon).", "PBEsol single point, with a search for lower electronic states, in the DFT code, 2 runs (108 to 147 atoms): 22 to 31 s each on one H200.", "RPBE stresses of the perfect crystal, for its lattice, in the DFT code (1 atoms): 5 s on 16 vCPUs (AMD EPYC).", "RPBE single point, with a search for lower electronic states, in the DFT code, 2 runs (108 to 147 atoms): 412 to 786 s each on 16 vCPUs (AMD EPYC, Intel Xeon).", "RPBE single point, with a search for lower electronic states, in the DFT code, 4 runs (108 to 148 atoms): 30 to 54 s each on one H100.", "r²SCAN single point, with a search for lower electronic states, in the DFT code, 2 runs (147 atoms): 679 to 841 s each on 32 vCPUs (Intel Xeon).", "RPBE single point, with a search for lower electronic states, in the DFT code, 2 runs (147 atoms): 29 to 37 s each on one H200.", "r²SCAN relaxation, 7 runs (147 to 148 atoms): 20 to 46 s each on one H100.", "PBEsol single point, with a search for lower electronic states, in the DFT code, 4 runs (147 to 148 atoms): 36 to 46 s each on one H100."]}